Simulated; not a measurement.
{"formula": "RbLaGe(CN2)4", "space_group": "I-4", "property": "electric field gradients and quadrupole couplings", "method": {"name": "r²SCAN", "program": "dft", "known_error": "In our tests on 74 crystals, 83 quadrupole couplings of various elements lay typically 10% from the measured ones, and within 25% four times in five, though small ones can be far off."}, "notes": ["The gradients are for atoms at rest. Vzz is the tensor's principal value of largest size. A coupling is the size of eQVzz/h, for the isotope's tabulated quadrupole moment Q (Stone, IAEA, INDC(NDS)-0833, 2021). A site's number counts its element's sites in the structure's order.", "The remaining notes are on the crystal's structure and ground state.", "The gap in r²SCAN is typically 20 to 30% too narrow, by our tests."], "structure": {"cell": {"a": 8.522, "c": 6.993}, "sites": [["Rb", "2a", 0, 0, 0], ["La", "2c", 0, 0.5, 0.25], ["Ge", "2d", 0, 0.5, 0.75], ["C", "8g", 0.1936, 0.2743, 0.6251], ["N", "8g", 0.0947, 0.6326, 0.9198], ["N", "8g", 0.1531, 0.7452, 0.3386]], "relaxed_in": "r²SCAN", "starting_structure": "a calculated one from the Open Quantum Materials Database"}, "values": {"sites": {"Rb": {"Vzz_1e21_V_per_m2": 1.69, "asymmetry": 0.0, "isotope": "87Rb", "quadrupole_coupling_size_MHz": 5.47, "highest_NQR_line_MHz": 2.74}, "La": {"Vzz_1e21_V_per_m2": 5.31, "asymmetry": 0.0, "isotope": "139La", "quadrupole_coupling_size_MHz": 26.5, "highest_NQR_line_MHz": 5.67}, "Ge": {"Vzz_1e21_V_per_m2": -0.25, "asymmetry": 0.0, "isotope": "73Ge", "quadrupole_coupling_size_MHz": 1.2, "highest_NQR_line_MHz": 0.2}, "C": {"Vzz_1e21_V_per_m2": -3.58, "asymmetry": 0.1}, "N1": {"Vzz_1e21_V_per_m2": 5.16, "asymmetry": 0.72, "Vzz_axis": "at 27° to its shortest bond (to C)", "isotope": "14N", "quadrupole_coupling_size_MHz": 2.55, "highest_NQR_line_MHz": 2.37}, "N2": {"Vzz_1e21_V_per_m2": 2.16, "asymmetry": 0.74, "Vzz_axis": "at 90° to its shortest bond (to C)", "isotope": "14N", "quadrupole_coupling_size_MHz": 1.07, "highest_NQR_line_MHz": 1.0}}}, "ground_state": {"method": "r²SCAN", "program": "dft", "energy_above_hull_meV_per_atom": 32, "magnetic_order": "none"}, "notes_on_the_results": {"notes": ["By Löwdin's projections, N1's p orbital along the axis of Vzz holds 1.24 electrons, and the two across it 1.50 each on average; N2's p orbital along the axis of Vzz holds 1.27 electrons, and the two across it 1.36 each on average. These counts move charge from anions to cations, so they compare only between sites with like neighbours, and to about 0.03 electron. In our tests such counts followed large changes of a gradient, but not always those of about 10%."]}, "run_times": {"this_property": ["r²SCAN single point with electric field gradients (15 atoms, 144 k-points): 26 s on 4 vCPUs (Intel Xeon).", "r²SCAN single point (15 atoms, 144 k-points): 36 s on 4 vCPUs (Intel Xeon).", "Together these used 4.1 vCPU-minutes."]}}